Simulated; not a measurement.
{"series": "Binding of L, with a charge of −2, to give Ce(III) with 2 × L, at a net charge of −1", "what_changes": "the ligand L", "about": "These values are gathered from the members' own records, and the series may have further members that aren't given here. A pair of members is compared in the methods that have both. The methods disagree on it if two put it in opposite orders, each by more than any stated margin, and it's otherwise too close to tell if one is within that margin. Signs are counted likewise. A percentage is null where the mean size is within the margin. Agreement between methods doesn't show that they're right.", "quantities": [{"quantity": "log₁₀ K of binding, with 12 outer waters", "methods_and_checks": ["Single points in def2-TZVPD and SMD water, with any CCSD(T) in a local approximation (DLPNO) and near its basis limit, on B3LYP-D4's structures and vibrations of the lowest forms that a learned potential proposed, at 25 °C. Any CCSD(T) has ωB97M-V's outer waters. All methods share their arrangements, which scatter by about 6 kJ/mol a solute, so small differences between members may be chance. Against 553 binding constants that were measured, or follow from measured constants, ωB97M-V's values with 12 outer waters were 2.5 powers of ten off on average (50% of their mean size), with a mean error of +1.8. The other methods' average misses were: PBE0-D3(BJ) 3.3, r²SCAN-D4 2.9, CCSD(T) 2.5 (on 131). Between like-charged cases that differ only in the ion or the ligand, the 2741 changes were off by 67% of their measured mean size, and 92% of the 1754 of a power of ten or more had the right sign. Within one oxidation state, the 2708 changes were off by 67% of their measured mean size, and 92% of the 1736 of a power of ten or more had the right sign. The check of ωB97M-V, whose marks were 2 powers of ten, 50% and 85%, was missed."], "members": [{"member": "catecholate, as C₆H₄O₂²⁻", "note": "[Ce(C₆H₄O₂)(H₂O)₆]⁺ + C₆H₄O₂²⁻ ⇌ [Ce(C₆H₄O₂)₂(H₂O)₄]⁻ + 2 H₂O.", "ωB97M-V": 7.9, "PBE0-D3(BJ)": 7.8, "r²SCAN-D4": 6.2}, {"member": "malonate, as C₃H₂O₄²⁻", "note": "[Ce(C₃H₂O₄)(H₂O)₈]⁺ + C₃H₂O₄²⁻ ⇌ [Ce(C₃H₂O₄)₂(H₂O)₄]⁻ + 4 H₂O.", "ωB97M-V": 4.5, "PBE0-D3(BJ)": 7.7, "r²SCAN-D4": 4.7}, {"member": "oxalate, as C₂O₄²⁻", "note": "[Ce(C₂O₄)(H₂O)₇]⁺ + C₂O₄²⁻ ⇌ [Ce(C₂O₄)₂(H₂O)₄]⁻ + 3 H₂O.", "ωB97M-V": 3.7, "PBE0-D3(BJ)": 5.6, "r²SCAN-D4": 3.7}, {"member": "sulfate, as SO₄²⁻", "note": "[Ce(SO₄)(H₂O)₇]⁺ + SO₄²⁻ ⇌ [Ce(SO₄)₂(H₂O)₆]⁻ + H₂O.", "ωB97M-V": 4.3, "PBE0-D3(BJ)": 4.3, "r²SCAN-D4": 4.9}], "agreement": {"margin": 0.5, "all methods": {"on_each_member's_sign": {"agree": 4, "disagree": 0}, "on_each_pair's_order": {"agree": 3, "disagree": 1, "too_close_to_tell": 2}}, "PBE0-D3(BJ) against ωB97M-V": {"on_each_member's_sign": {"agree": 4, "disagree": 0}, "on_each_pair's_order": {"agree": 3, "disagree": 1, "too_close_to_tell": 2}, "mean_difference": 1.25, "mean_absolute_difference_as_percent_of_the_mean_size": 25.5, "mean_absolute_difference_in_changes_between_members_as_percent_of_their_mean_size": 92.2}, "r²SCAN-D4 against ωB97M-V": {"on_each_member's_sign": {"agree": 4, "disagree": 0}, "on_each_pair's_order": {"agree": 5, "disagree": 0, "too_close_to_tell": 1}, "mean_difference": -0.225, "mean_absolute_difference_as_percent_of_the_mean_size": 12.3, "mean_absolute_difference_in_changes_between_members_as_percent_of_their_mean_size": 55.5}}}, {"quantity": "log₁₀ K of binding, with no outer waters", "methods_and_checks": ["Single points in def2-TZVPD and SMD water, with any CCSD(T) in a local approximation (DLPNO) and near its basis limit, on B3LYP-D4's structures and vibrations of the lowest forms that a learned potential proposed, at 25 °C. Each species' form was chosen by ωB97M-V, allowing for outer waters, and so needn't be its lowest without them, or in another method. Against 553 binding constants that were measured, or follow from measured constants, ωB97M-V's values with no outer waters were 9.3 powers of ten off on average (185% of their mean size), with a mean error of +9.3. The other methods' average misses were: PBE0-D3(BJ) 10.0, r²SCAN-D4 10.1, LC-ωPBE-D3(BJ) 10.4, CCSD(T) 9.1 (on 188). Between like-charged cases that differ only in the ion or the ligand, the 2741 changes were off by 121% of their measured mean size, and 93% of the 1754 of a power of ten or more had the right sign. Within one oxidation state, the 2708 changes were off by 120% of their measured mean size, and 93% of the 1736 of a power of ten or more had the right sign. The check of ωB97M-V, whose marks were 2 powers of ten, 50% and 85%, was missed."], "members": [{"member": "catecholate, as C₆H₄O₂²⁻", "note": "[Ce(C₆H₄O₂)(H₂O)₇]⁺ + C₆H₄O₂²⁻ ⇌ [Ce(C₆H₄O₂)₂(H₂O)₄]⁻ + 3 H₂O.", "ωB97M-V": 17.1, "PBE0-D3(BJ)": 18.3, "r²SCAN-D4": 17.6, "LC-ωPBE-D3(BJ)": 18.5}, {"member": "malonate, as C₃H₂O₄²⁻", "note": "[Ce(C₃H₂O₄)(H₂O)₈]⁺ + C₃H₂O₄²⁻ ⇌ [Ce(C₃H₂O₄)₂(H₂O)₄]⁻ + 4 H₂O.", "ωB97M-V": 12.4, "PBE0-D3(BJ)": 12.9, "r²SCAN-D4": 12.0, "LC-ωPBE-D3(BJ)": 14.0}, {"member": "oxalate, as C₂O₄²⁻", "note": "[Ce(C₂O₄)(H₂O)₇]⁺ + C₂O₄²⁻ ⇌ [Ce(C₂O₄)₂(H₂O)₄]⁻ + 3 H₂O.", "ωB97M-V": 10.5, "PBE0-D3(BJ)": 11.3, "r²SCAN-D4": 10.1, "LC-ωPBE-D3(BJ)": 11.7}, {"member": "sulfate, as SO₄²⁻", "note": "[Ce(SO₄)(H₂O)₇]⁺ + SO₄²⁻ ⇌ [Ce(SO₄)₂(H₂O)₆]⁻ + H₂O.", "ωB97M-V": 9.0, "PBE0-D3(BJ)": 8.3, "r²SCAN-D4": 10.4, "LC-ωPBE-D3(BJ)": 8.1}], "agreement": {"margin": 0.5, "all methods": {"on_each_member's_sign": {"agree": 4, "disagree": 0}, "on_each_pair's_order": {"agree": 5, "disagree": 0, "too_close_to_tell": 1}}, "PBE0-D3(BJ) against ωB97M-V": {"on_each_member's_sign": {"agree": 4, "disagree": 0}, "on_each_pair's_order": {"agree": 6, "disagree": 0}, "mean_difference": 0.45, "mean_absolute_difference_as_percent_of_the_mean_size": 6.5, "mean_absolute_difference_in_changes_between_members_as_percent_of_their_mean_size": 22.9}, "r²SCAN-D4 against ωB97M-V": {"on_each_member's_sign": {"agree": 4, "disagree": 0}, "on_each_pair's_order": {"agree": 5, "disagree": 0, "too_close_to_tell": 1}, "mean_difference": 0.275, "mean_absolute_difference_as_percent_of_the_mean_size": 5.5, "mean_absolute_difference_in_changes_between_members_as_percent_of_their_mean_size": 24.0}, "LC-ωPBE-D3(BJ) against ωB97M-V": {"on_each_member's_sign": {"agree": 4, "disagree": 0}, "on_each_pair's_order": {"agree": 6, "disagree": 0}, "mean_difference": 0.825, "mean_absolute_difference_as_percent_of_the_mean_size": 10.4, "mean_absolute_difference_in_changes_between_members_as_percent_of_their_mean_size": 29.4}}}, {"quantity": "the product's shortest bond from the centre to that ligand, in Å", "methods_and_checks": ["B3LYP-D4 in C-PCM water, with no outer waters. Each species' form was chosen by ωB97M-V, allowing for outer waters, and so needn't be its lowest without them, or in another method."], "members": [{"member": "catecholate, as C₆H₄O₂²⁻", "note": "In [Ce(C₆H₄O₂)₂(H₂O)₄]⁻.", "B3LYP-D4": 2.338}, {"member": "malonate, as C₃H₂O₄²⁻", "note": "In [Ce(C₃H₂O₄)₂(H₂O)₄]⁻.", "B3LYP-D4": 2.419}, {"member": "oxalate, as C₂O₄²⁻", "note": "In [Ce(C₂O₄)₂(H₂O)₄]⁻.", "B3LYP-D4": 2.441}, {"member": "sulfate, as SO₄²⁻", "note": "In [Ce(SO₄)₂(H₂O)₆]⁻.", "B3LYP-D4": 2.461}]}]}